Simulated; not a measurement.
{"formula": "Cs2NdGdS4", "space_group": "P-3m1", "property": "magnetic ground state among collinear orders", "method": {"name": "r²SCAN+rVV10", "program": "our DFT code", "known_error": "On compounds whose moments are Gd's in our tests, it told rightly whether a magnet has a net moment or is an antiferromagnet in 74 of 88, and gave a net moment to 14 of the 68 antiferromagnets. Its competing phases and elements may have used any of our builds. Put on one zero, their energies agreed within 0.13 meV per atom in nine of ten, but about one magnetic run in fifty ended in another state."}, "notes": ["The moments are spins alone, and a site's is that within a sphere whose radius is about 0.4 of its atom's shortest bond.", "Nd is calculated as trivalent, with its 4f electrons held in the core, so their moment and levels are left out. Its PAW file is pslibrary's, regenerated with an added f projector that was set by agreement with VASP.", "The gap in r²SCAN+rVV10 is usually too narrow, but the 4f levels that are left out, above all Pr's and Tb's, can really lie inside a wide gap, and make the real one narrower still.", "The nearest spins form triangles, whose three spins can't all be opposed. So a non-collinear order, which this search leaves out, may be lower."], "caution": "Some of these results are doubtful; see the notes after them.", "structure": {"cell": {"a": 4.154, "c": 16.059}, "sites": [["Cs", "2d", "1/3", "2/3", 0.2523], ["Nd", "1a", 0, 0, 0], ["Gd", "1b", 0, 0, 0.5], ["S", "2d", "1/3", "2/3", 0.5909], ["S", "2d", "1/3", "2/3", 0.9039]], "relaxed_in": "r²SCAN+rVV10", "starting_structure": "a calculated one from the Open Quantum Materials Database"}, "values": {"magnetic_order_without_the_4f_moments_of_Nd": "antiferromagnetic", "kind_of_order_is_decided_in_this_method": true, "net_moment_without_the_4f_moments_of_Nd_μB_per_formula_unit": 0.0, "site_moments_without_the_4f_moments_of_Nd_μB": {"Gd": [6.97, -6.97]}, "list_of_orders": [{"order": "the ground state's order (spins opposed in 2/3 of the Gd–Gd pairs at 4.15 Å, 2/3 at 7.20 Å and all at 16.06 Å)", "energy_meV_per_magnetic_atom": -2.2}, {"order": "spins opposed in 2/3 of the Gd–Gd pairs at 4.15 Å, 2/3 at 7.20 Å and none at 16.06 Å", "energy_meV_per_magnetic_atom": -2.2}, {"order": "spins opposed in 2/3 of the Gd–Gd pairs at 4.15 Å, 1/3 at 7.20 Å and all at 16.06 Å", "energy_meV_per_magnetic_atom": -2.1}, {"order": "parallel spins", "energy_meV_per_magnetic_atom": 0}]}, "ground_state": {"method": "r²SCAN+rVV10", "program": "our DFT code", "energy_above_hull_meV_per_atom": 2}, "notes_on_the_results": {"notes": ["By their coarse meshes of k-points, the list's energies can be several meV off.", "Spins are opposed in 2/3 of the Gd–Gd pairs at 4.15 Å. The spins form alternating (011) layers, 3.5 Å apart.", "This is the lowest state found from five collinear starts. The list's distances and energies, per Gd, are from rougher runs with fewer k-points, on the structure relaxed from parallel spins. With the full k-points, and relaxed only where that promised a gain, this state lies 2.1 meV per Gd below parallel spins. Relaxing this order promised next to no gain, so its structure is the one to which the parallel start relaxed. The list leaves out further states, from 0.0 up."]}}